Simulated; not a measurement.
{"formula": "YCu2Ge2", "space_group": "I4/mmm", "property": "surface energy and work function", "of": {"face": "(0 0 1)", "termination": "half a plane of Y, with Ge at 1.23 Å beneath it as cut"}, "method": {"name": "r²SCAN on a slab", "program": "dft", "known_error": "In our r²SCAN tests, work functions were 0.2 eV too low on average and up to 0.7 (37 faces of 16 crystals), and five elements' mean surface energies within 21% of measurement; compounds' are untested."}, "notes": ["The surface stress is rough: in our test on one face of a metal, it went from 0.8 to 1.9 N/m with the mesh and the thickness.", "The cut leaves half of one plane on each side, and a face that ends in a whole plane can have very different values.", "The cut breaks 24.6 Y–Cu (3.26 Å), 24.6 Y–Ge (3.10 Å) and 6.1 Ge–Ge (2.45 Å) bonds per nm², for the two new faces together.", "The slab is bare and stoichiometric. A learned potential (PET-OMat) chose its cut and starting positions, from which r²SCAN relaxed it. A reconstruction may have been missed, and no other thickness was tried."], "values": {"surface_energy_J_per_m2": 1.53, "work_function_eV": 3.21, "tensile_surface_stress_averaged_over_directions_N_per_m": 0.6, "outer_atoms_move_out_from_slab_middle_A": {"Y": -0.47}}, "structure": {"cell": {"a": 4.033, "c": 10.257}, "sites": [["Y", "2a", 0, 0, 0], ["Cu", "4d", 0, 0.5, 0.25], ["Ge", "4e", 0, 0, 0.3805]], "relaxed_in": "r²SCAN", "starting_structure": "a calculated one from the Materials Project", "slab": {"atoms": 30, "thickness_A": 15.4, "surface_cell": {"a": 4.03, "b": 8.07, "gamma": 90.0}}}, "ground_state": {"method": "r²SCAN", "program": "dft", "energy_above_hull_meV_per_atom": 0, "magnetic_order": "none"}, "notes_on_the_results": {"notes": ["Another cut of this face gives 1.56 J/m², as the mean of its two sides."]}, "run_times": {"this_property": ["The learned potential PET-OMat, first guess at the structure, which DFT may not use (5 atoms): 7 s on 4 vCPUs (Intel Xeon).", "The learned potential PET-OMat, screening and relaxations of candidate slabs, 3 runs (at most 112 atoms): from 41 s (1 face) to 2.8 min (13 faces) on 16 vCPUs (AMD EPYC), summing to 4.1 min.", "r²SCAN relaxation in a fixed cell, 5 runs (cell with vacuum): from 13 s (15 atoms, 81 k-points, 4 steps) to 98 s (40 atoms, 36 k-points, 5 steps) on 16 vCPUs (AMD EPYC), summing to 4.1 min.", "r²SCAN single point, 6 runs: from 31 s (10 atoms, 1,260 k-points) to 1.9 min (30 atoms, 98 k-points, cell with vacuum) on 16 vCPUs (AMD EPYC), summing to 6.0 min.", "r²SCAN single point, 4 runs: from 48 s (5 atoms, 2,548 k-points) to 63 s (5 atoms, 3,528 k-points) on 4 vCPUs (AMD EPYC), summing to 3.6 min.", "Together these used 4.0 vCPU-hours.", "These runs were for 5 cuts of its faces together."]}}